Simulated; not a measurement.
{"formula": "BiNi2Se3", "space_group": "P-3m1", "property": "Bader charges", "method": {"name": "r²SCAN, with Bader's analysis of the density", "program": "our DFT code", "known_error": "In our tests on over 100 crystals, our DFT code's and VASP's mean charges of an element differed by 0.01 e in the median, and by about 0.3 e at most, in perchlorates, where our DFT code's match a calculation with all the electrons."}, "notes": ["Sites are numbered by element in the order of the structure's list, and are given only where an element's atoms differ by 0.05 e or more.", "A Bader charge is not an oxidation state: in a salt it's usually smaller, and in an alloy it also counts how the atoms share the space.", "Our own script averages the atoms' charges, and gives any maximum of the density on a bond between two like atoms of a non-metal or metalloid to those atoms.", "Electrons between the atoms, as in an electride, count as an atom's unless the density has a maximum there.", "The values leave out spin–orbit coupling.", "The remaining notes are on the crystal's structure and ground state.", "Without a U, r²SCAN can turn an insulating sulfide or selenide with moments into a metal, as r²SCAN did GaV₄S₈ in our tests, though most such metals had no gap in HSE06 either.", "r²SCAN can give a metal moments that are too large, or that the real one lacks, and can choose the wrong order."], "structure": {"cell": {"a": 7.32, "c": 5.195}, "sites": [["Bi", "2d", "1/3", "2/3", 0.3358], ["Ni", "1a", 0, 0, 0], ["Ni", "3e", 0.5, 0, 0], ["Se", "6i", 0.176, 0.824, 0.7765]], "relaxed_in": "r²SCAN", "starting_structure": "a calculated one from the Alexandria database"}, "values": {"mean_charges_e": {"Bi": 0.73, "Ni": 0.34, "Se": -0.47}, "charges_of_unlike_sites_e": {"Ni1": 0.6, "Ni2": 0.25}, "mean_basin_volumes_Å3": {"Bi": 24.9, "Ni": 11.9, "Se": 23.9}}, "ground_state": {"method": "r²SCAN", "program": "our DFT code", "energy_above_hull_meV_per_atom": 57, "magnetic_order": "antiferromagnetic"}, "run_times": {"this_property": ["Our DFT code, r²SCAN single point with Bader charges (24 atoms, 240 k-points, spin-polarised): 3.7 min on 16 vCPUs (Intel Xeon)."]}}